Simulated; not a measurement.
{"formula": "Rb3La2CeS6", "space_group": "C2/m", "property": "band gap", "method": {"name": "HSE06, without phonons or spin–orbit coupling", "program": "dft", "known_error": "We have no test on such magnets, and in our tests on 44 magnetic insulators of 3d metals HSE06 missed the measured gap by 0.7 eV on average."}, "notes": ["Coordinates of k are in the reciprocal axes of the conventional cell.", "The remaining notes are on the crystal's structure and ground state.", "r²SCAN leaves the 4f electron of trivalent Ce at the Fermi level, which can make an insulator a metal. A partly filled 4f shell has several states in r²SCAN, and a calculation can end in one that is up to 0.1 eV per atom above the lowest.", "r²SCAN+rVV10 can choose the wrong magnetic order, or give one to a crystal that really has none."], "caution": "The crystal's structure or ground state is in some doubt; see the notes after the results.", "structure": {"cell": {"a": 7.41, "b": 12.835, "c": 7.989, "beta": 108.01}, "sites": [["Rb", "2a", 0, 0, 0], ["Rb", "4g", 0, 0.3333, 0], ["La", "4h", 0, 0.1666, 0.5], ["Ce", "2d", 0, 0.5, 0.5], ["S", "4i", 0.2363, 0, 0.7004], ["S", "8j", 0.232, 0.3347, 0.7004]], "relaxed_in": "r²SCAN+rVV10", "starting_structure": "a calculated one from the Alexandria database"}, "values": {"band_gap_eV": 3.04, "gap_type": "direct", "valence_top_at": "zone-boundary point k = (0, 1, 0)", "conduction_bottom_at": "zone-boundary point k = (0, 1, 0)", "least_direct_gap_eV": 3.04}, "ground_state": {"method": "r²SCAN+rVV10", "program": "dft", "energy_above_hull_meV_per_atom": 0, "band_gap_eV": 0.89, "magnetic_order": "ferromagnetic", "kind_of_order_is_decided_in_this_method": false}, "notes_on_the_results": {"notes": ["Both edges belong to the majority spin.", "The remaining notes are on the crystal's structure and ground state.", "The magnetic order is undecided, since the lowest states are too close to rank with confidence. The spins lie 7.4 Å or more apart and hardly couple, so they would be paramagnetic at all but the lowest temperatures."]}, "run_times": {"this_property": ["HSE06 single point with band energies (12 atoms, 3×3×3 k-mesh, bands at 5 k-points, spin-polarised): 2.9 min on 16 vCPUs (AMD EPYC)."]}}